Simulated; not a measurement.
{"formula": "InGa2AlO6", "space_group": "C2/c", "property": "surface energy and band edges", "of": {"face": "(1 1 0)", "termination": "O, with In at 0.52 Å beneath it as cut"}, "method": {"name": "r²SCAN on a slab, with HSE06 for the band edges that are marked so", "program": "dft", "known_error": "In our tests on ten faces, ionisation energies were on average 0.4 eV off in HSE06 and 0.8 in r²SCAN, and up to 1.1 and 1.7 too low (MgO), and seven faces' affinities 0.3 and 0.4 eV off on average, and up to 0.9 and 1.2; the surface energy is untested."}, "notes": ["The band edges are the crystal's own, and leave out the face's states in the gap.", "The cut parts a slightly buckled plane of atoms, and a face that ends in the whole plane can have very different values.", "The cut breaks 11.8 In–O (2.18 to 2.20 Å) and 5.9 Al–O (2.05 Å) bonds per nm², for the two new faces together.", "The slab is bare and stoichiometric. A learned potential (PET-OMat) chose its cut and starting positions, from which r²SCAN relaxed it, with its middle held. A reconstruction may have been missed.", "The remaining notes are on the crystal's structure and ground state.", "The gap in r²SCAN is typically 20 to 30% too narrow, by our tests."], "structure": {"cell": {"a": 9.428, "b": 8.991, "c": 5.25, "beta": 98.16}, "sites": [["In", "4e", 0, 0.0942, 0.25], ["Ga", "8f", 0.1839, 0.4078, 0.2956], ["Al", "4e", 0, 0.7224, 0.25], ["O", "8f", 0.1054, 0.2638, 0.0769], ["O", "8f", 0.1162, 0.102, 0.6391], ["O", "8f", 0.1315, 0.4135, 0.6269]], "relaxed_in": "r²SCAN", "starting_structure": "a calculated one from the Alexandria database", "slab": {"atoms": 60, "thickness_A": 19.4, "surface_cell": {"a": 5.25, "b": 6.51, "gamma": 84.1}}}, "values": {"surface_energy_J_per_m2": 1.14, "ionisation_energy_eV": 7.12, "electron_affinity_eV": 4.37, "ionisation_energy_hse06_eV": 7.9, "electron_affinity_hse06_eV": 4.05, "gap_at_face_eV": 2.58, "filled_surface_states_above_valence_top_eV": 0.16, "tensile_surface_stress_averaged_over_directions_N_per_m": 1.7, "outer_atoms_move_out_from_slab_middle_A": {"O": 0.02}}, "ground_state": {"method": "r²SCAN", "program": "dft", "energy_above_hull_meV_per_atom": 38, "magnetic_order": "none"}, "run_times": {"this_property": ["The learned potential PET-OMat, first guess at the structure, which DFT may not use (20 atoms): 10 s on 4 vCPUs (Intel Xeon).", "The learned potential PET-OMat, screening and relaxations of candidate slabs, 4 runs: from 1.9 min (at most 128 atoms, 1 face) to 7.0 min (at most 128 atoms, 13 faces) on 16 vCPUs, summing to 15 min.", "r²SCAN relaxation in a fixed cell, 2 runs (cell with vacuum, 5 steps): 29 s (40 atoms, 12 k-points) and 2.0 min (60 atoms, 8 k-points) on 4 vCPUs.", "r²SCAN single point, 4 runs: from 14 s (20 atoms, 4×4×4 k-mesh) to 36 s (60 atoms, 12 k-points, cell with vacuum) on 4 vCPUs (Intel Xeon), summing to 99 s.", "r²SCAN relaxation in a fixed cell, 4 runs (cell with vacuum): from 19 s (40 atoms, 9 k-points, 6 steps) to 94 s (100 atoms, 8 k-points, 6 steps) on 16 vCPUs (Intel Xeon), summing to 2.8 min.", "r²SCAN single point, 4 runs: from 12 s (20 atoms, 80 k-points) to 1.8 min (60 atoms, 16 k-points, cell with vacuum) on 4 vCPUs (Intel Xeon), summing to 3.1 min.", "r²SCAN single point, 4 runs (cell with vacuum): from 10 s (60 atoms, 6 k-points) to 43 s (100 atoms, 12 k-points) on 16 vCPUs (Intel Xeon), summing to 93 s.", "r²SCAN single point with band energies, 3 runs (cell with vacuum): from 41 s (60 atoms, 16 k-points, bands at 20 k-points) to 75 s (100 atoms, 12 k-points, bands at 22 k-points) on 16 vCPUs (Intel Xeon), summing to 2.9 min.", "r²SCAN single point with band energies, 2 runs (20 atoms, bands at 1 k-point): 8 s (32 k-points) and 22 s (54 k-points) on 4 vCPUs (Intel Xeon).", "HSE06 single point with band energies (20 atoms, 54 k-points, bands at 1 k-point): 28 s on 16 vCPUs (AMD EPYC).", "HSE06 single point, 3 runs (cell with vacuum): from 45 s (40 atoms, 4 k-points) to 74 s (60 atoms, 6 k-points) on 16 vCPUs (Intel Xeon), summing to 2.8 min.", "Together these used 7.2 vCPU-hours.", "These runs were for 3 cuts of its faces together."]}}